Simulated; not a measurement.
{"formula": "Rh2VSi", "space_group": "Cmcm", "property": "orbital make-up of the electronic states", "method": {"name": "r²SCAN, with Löwdin's projections of the states", "program": "our DFT code", "known_error": "In our tests on 61 crystals, our DFT code and VASP agreed within 0.05 eV on a centre and 1 point on a share nine times in ten, but another choice of orbitals often changes a share by 10 to 60% of itself, and typically moves a centre by 0.1 eV, or by 0.3 for an early metal's d and 0.7 for a metal's p."}, "notes": ["Our DFT code projects the states on free atoms' orbitals, made orthogonal by Löwdin's method, and our own script averages over energy, so counts and shares are approximate.", "A shell's centre is the mean energy of the middle 80% of its filled states, over all its element's atoms, and its marks are the means around their 10% and 90% points. Its count includes its share of the bonds, so a formally empty shell has one too.", "Energies are from the Fermi level, and states are counted down to −12 eV, or −17 for V 3d and Si 3p. A shell may have gaps between its marks, so its centre is a mean and needn't be a level. Weight in a distant band can pull a mark far out, and the centre too.", "Densities of states are of both spins, and are converged to about 5%, except beside narrow peaks and in dips. Those at the Fermi level are averaged over about 0.1 eV, so beside a steep edge they take in its tail.", "The rest of the states lies in shells that aren't named, such as most elements' outer s, or in no orbital, as between the atoms. Most metals' empty p shells aren't projected on, so their neighbours' counts and shares take in part of that weight.", "The remaining notes are on the crystal's structure and ground state.", "r²SCAN can give a metal moments that are too large, or that the real one lacks, and can choose the wrong order."], "structure": {"cell": {"a": 2.836, "b": 10.599, "c": 7.128}, "sites": [["Rh", "8f", 0, 0.1291, 0.0464], ["V", "4c", 0, 0.4711, 0.25], ["Si", "4c", 0, 0.7562, 0.25]], "relaxed_in": "r²SCAN", "starting_structure": "a calculated one from the Alexandria database"}, "values": {"filled_shells": {"Rh 4d": {"electrons_per_atom": 8.3, "centre_eV": -3.32, "lower_mark_eV": -5.5, "upper_mark_eV": -1.3}, "V 3d": {"electrons_per_atom": 3.7, "centre_eV": -2.09, "lower_mark_eV": -4.8, "upper_mark_eV": -0.3}, "Si 3p": {"electrons_per_atom": 2.8, "centre_eV": -4.69, "lower_mark_eV": -7.4, "upper_mark_eV": -1.4}}, "states_at_the_fermi_level_per_eV_per_atom": 0.64, "mean_states_per_eV_per_atom_in_ranges_from_the_fermi_level": {"−1.5 to 0 eV": 0.76, "−0.3 to 0 eV": 0.61, "0 to 0.3 eV": 0.45, "0 to 1.5 eV": 0.79}, "shares_at_the_fermi_level_percent": {"V 3d": 48, "Rh 4d": 37, "Si 3p": 6, "the rest": 8}, "states_at_the_fermi_level_per_eV_per_atom_of_its_element": {"Rh 4d": 0.48, "V 3d": 1.23, "Si 3p": 0.16}}, "ground_state": {"method": "r²SCAN", "program": "our DFT code", "energy_above_hull_meV_per_atom": 18, "magnetic_order": "antiferromagnetic"}, "notes_on_the_results": {"notes": ["Within 1.5 eV of the Fermi level the density of states, per eV and atom and averaged over about 0.1 eV, is highest (1.11) at +1.35 eV. Within 1.5 eV of the Fermi level it is lowest (0.40) at +0.20 eV."]}, "run_times": {"this_property": ["Our DFT code, r²SCAN single point with density of states (16 atoms, 240 k-points, 1,449-point k-mesh for the density of states, spin-polarised): 56 s on 16 vCPUs (AMD EPYC)."]}}